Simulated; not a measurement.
{"material": "amorphous Hf₅₄Zr₄₆ oxynitride with 50% N", "nominal_atomic_percent": {"Hf": 20.77, "N": 30.77, "O": 30.77, "Zr": 17.69}, "how_its_cells_were_made": "The learned potential PET-MAD-S 1.6 cooled 6 melts of about 100 atoms (starting temperature 4400 to 4500 K) at 97 to 290 K/ps, with its pressure corrected to DFT's, to 45% of their starting temperature, and then to 300 K in a few ps. VASP, in r²SCAN+rVV10 without spin, then relaxed each glass's atoms and volume at 0 K. Springs kept the hot anions from pairing. So fast a quench leaves more disorder than a real glass has, and the composition may really crystallise or unmix.", "cell": "Number 2 of 6. One cell's values scatter about the glass's.", "atoms_in_the_cell": {"Hf": 20, "N": 30, "O": 31, "Zr": 18}, "structure": {"method": "A learned potential's quench, last relaxed in r²SCAN+rVV10 by our DFT code.", "cubic_cell_side_angstrom": 10.768, "positions_angstrom": {"Hf": [[3.17, 7.98, 9.51], [6.49, 7.73, 3.41], [1.26, 7.48, 6.19], [3.9, 6.36, 4.75], [4.75, 0.47, 8.96], [8.07, 0.26, 9.22], [8.44, 8.39, 0.71], [3.76, 3.15, 10.13], [5.78, 5.48, 9.93], [5.98, 1.49, 4.43], [0.97, 2.21, 8.22], [0.45, 1.43, 3.72], [8.55, 10.38, 3.13], [6.52, 4.57, 3.99], [0.75, 8.08, 0.97], [3.32, 4.33, 7.06], [9.52, 7.08, 3.89], [2.28, 0.48, 0.34], [3.4, 3.56, 2.45], [3.09, 9.48, 3.37]], "N": [[2.27, 5.65, 5.95], [2.16, 8.06, 2.34], [4.72, 4.39, 0.69], [7.49, 2.07, 8.12], [7.89, 5.92, 4.91], [4.77, 8.6, 2.55], [8.17, 8.65, 4.39], [0.28, 0.98, 9.8], [9.98, 6.77, 10.75], [10.22, 3.86, 0.01], [1.87, 2.88, 3.63], [5.06, 4.94, 5.83], [2.79, 5.4, 3.16], [4.37, 9.66, 10.1], [4.82, 4.11, 8.59], [7.28, 0.18, 5.44], [10.51, 5.58, 2.76], [7.61, 8.14, 7.35], [7.12, 9.82, 10.63], [4.95, 7.08, 8.2], [2.18, 6.59, 10.71], [5.25, 2.99, 3.14], [7.66, 5.0, 7.77], [9.86, 9.12, 1.99], [9.97, 2.99, 7.54], [1.6, 9.38, 10.37], [5.21, 1.63, 10.69], [5.34, 6.04, 3.16], [6.39, 10.34, 8.13], [7.39, 3.03, 5.35]], "O": [[10.19, 3.11, 4.91], [9.41, 9.16, 9.64], [8.05, 6.84, 2.16], [9.44, 1.42, 2.57], [2.83, 8.16, 5.08], [2.0, 8.27, 7.93], [7.16, 9.24, 2.16], [4.9, 7.15, 10.76], [10.39, 5.67, 8.24], [7.74, 4.0, 2.41], [2.03, 3.99, 8.87], [5.52, 7.81, 5.29], [9.33, 0.04, 7.57], [10.54, 5.97, 5.45], [10.37, 8.27, 7.41], [4.81, 2.05, 6.23], [9.82, 0.26, 4.88], [6.7, 0.9, 2.48], [0.94, 0.81, 1.79], [3.54, 0.11, 1.86], [7.42, 7.03, 10.0], [1.88, 0.14, 4.44], [3.98, 10.34, 7.19], [2.41, 2.71, 0.8], [4.58, 10.72, 4.68], [2.89, 1.41, 9.2], [2.3, 2.68, 6.61], [10.73, 8.4, 4.93], [8.33, 1.78, 10.66], [7.33, 4.33, 10.62], [1.28, 0.39, 7.25]], "Zr": [[6.4, 2.84, 1.23], [2.99, 0.82, 6.0], [3.75, 6.8, 1.71], [1.08, 4.7, 4.18], [9.12, 5.19, 1.38], [6.42, 6.51, 6.75], [8.82, 1.65, 6.19], [10.23, 1.88, 0.68], [9.15, 4.64, 6.06], [9.13, 9.31, 6.05], [5.82, 9.72, 6.24], [0.46, 9.83, 8.67], [5.53, 10.26, 1.25], [0.69, 5.36, 9.94], [8.64, 3.51, 9.1], [6.16, 8.52, 9.23], [6.2, 3.31, 7.12], [9.09, 7.17, 8.67]]}}, "density": {"method": "The volume that VASP's r²SCAN+rVV10 gave after the learned potential's quench.", "known_error": "It was 4% from the measured density (root mean square) in 45 oxide glasses and dense films.", "g_per_cm3": 8.15}, "thermal_conductivity": {"method": "Calculated by the harmonic theory of Allen and Feldman, in r²SCAN+rVV10 without spin, by our plane-wave PAW DFT code. That relaxed the cell's atoms again at its volume, to 0.003 eV/Å, and found its force constants by perturbation theory, at 500 eV and Γ. They were interpolated to 4×4×4 wavevectors, with the long-ranged forces of the Born charges. A mode's diffusivity sums its couplings to the others by the heat flux, and we gave that sum's delta function a Gaussian's standard deviation of 1.2 meV, which is four spacings of the lower half of the modes. The modes have Bose–Einstein statistics, and the structure is frozen at every temperature. Anharmonicity, the long free paths of sound waves, any electrons' heat and a film's interfaces are left out.", "known_error": "It usually reads low, and it failed its check on films. For about 55 bulk oxide glasses at room temperature, it gave a median 0.8 of the measured value, and 0.65 to 1.1 for eight in ten. About a quarter of those were measured as diffusivities, which we multiplied by our own heat capacities. For 19 oxide and nitride films the median was 0.8 too, but that range was 0.5 to 1.6, and it predicted the changes between one laboratory's films no better than assuming none. In–Zn and In–Ga–Zn oxides read 0.45 to 0.75, and no oxide of Hf or Zr could be checked. Other temperatures are nearly unchecked, and the cold values can be much lower still, as Si₃N₄'s was at 100 K.", "at_300_k_w_per_m_k": 0.881, "along_x_y_and_z_at_300_k_w_per_m_k": [0.904, 0.902, 0.837], "by_temperature_w_per_m_k": {"100 K": 0.424, "150 K": 0.592, "200 K": 0.72, "250 K": 0.814, "300 K": 0.881, "400 K": 0.964, "500 K": 1.01, "600 K": 1.04}}, "dielectric_response": {"method": "Perturbation theory in r²SCAN+rVV10 by our DFT code, on a shifted 2×2×2 mesh, with the ions' part from the harmonic modes at Γ. One soft mode can dominate that part in a cell.", "known_error": "These weren't themselves checked against measurements. In 356 oxide cells both constants were a median 2% above those of a method in VASP, whose static constant erred by about 25% against measured oxides. That one was 1.6 to 1.8 times too high for five of nine films with much La or Zr, and only 0.4 to 0.6 of the four highest measured constants, those of Nb₂O₅, SrTa₂O₆, LaLuO₃ and a bismuth borate.", "electronic_dielectric_constant": 6.47, "static_dielectric_constant": 30.9, "mean_born_charges_e": {"Hf": 4.95, "N": -3.44, "O": -2.77, "Zr": 5.0}}, "notes_on_the_results": {"remarks": ["1 of the 6 melts showed Bragg peaks at first, and ended amorphous only when cooled again, faster."]}, "run_times": ["r²SCAN+rVV10 relaxation, perturbation theory with a field and Allen–Feldman sums in our DFT code (99 atoms): 778 s on 16 vCPUs (AMD EPYC)."]}